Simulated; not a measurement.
{"material": "amorphous Ta₈₀Ni₂₀", "nominal_atomic_percent": {"Ni": 20.0, "Ta": 80.0}, "how_its_cells_were_made": "The learned potential PET-MAD-S 1.6 cooled 6 melts of about 100 atoms (starting temperature 2600 to 2800 K) at 21 to 63 K/ps, with its pressure corrected to DFT's, to 45% of their starting temperature, and then to 300 K in a few ps. VASP, in r²SCAN at one k-point, without spin, then relaxed each glass's atoms and volume at 0 K. So fast a quench leaves more disorder than a real glass has, and the composition may really crystallise or unmix.", "cell": "Number 4 of 6. One cell's values scatter about the glass's.", "atoms_in_the_cell": {"Ni": 20, "Ta": 80}, "structure": {"method": "A learned potential's quench, relaxed in r²SCAN by VASP.", "cubic_cell_side_angstrom": 11.916, "positions_angstrom": {"Ni": [[2.97, 4.89, 4.54], [3.17, 11.72, 4.96], [10.8, 9.05, 3.78], [4.84, 11.59, 7.03], [5.04, 4.29, 5.47], [8.87, 8.1, 5.13], [11.42, 0.75, 5.56], [4.92, 9.3, 6.21], [7.95, 8.85, 1.32], [1.51, 3.47, 8.39], [11.74, 0.06, 1.06], [0.8, 5.86, 4.92], [6.54, 8.81, 4.58], [3.58, 11.63, 9.41], [10.09, 10.28, 5.78], [2.92, 3.28, 6.41], [1.43, 10.71, 9.38], [9.33, 11.65, 7.93], [3.62, 2.16, 8.87], [2.21, 5.78, 6.84]], "Ta": [[4.14, 9.54, 3.91], [5.62, 1.88, 2.16], [1.32, 5.2, 0.69], [11.0, 9.38, 1.07], [0.98, 2.28, 0.71], [9.99, 1.91, 0.54], [1.3, 1.05, 3.55], [5.08, 6.24, 9.92], [3.84, 9.23, 1.15], [6.11, 8.5, 11.44], [9.49, 8.92, 8.11], [8.12, 0.85, 2.7], [7.98, 3.73, 2.16], [1.05, 8.1, 7.92], [9.15, 6.18, 6.8], [6.83, 4.71, 7.1], [8.77, 11.16, 0.53], [5.3, 4.79, 2.92], [5.96, 0.57, 9.2], [0.57, 3.05, 5.57], [5.54, 9.6, 8.8], [1.48, 9.86, 2.73], [4.03, 4.64, 8.04], [10.48, 2.4, 3.31], [11.06, 1.98, 7.91], [3.87, 1.55, 11.44], [5.81, 7.64, 2.47], [7.78, 6.58, 9.37], [4.72, 6.76, 5.13], [10.32, 5.27, 4.26], [7.88, 10.6, 9.81], [3.59, 0.04, 2.24], [5.08, 11.11, 11.42], [11.2, 7.82, 5.96], [11.62, 10.92, 7.73], [5.6, 4.03, 0.15], [5.91, 0.02, 4.61], [9.21, 7.26, 2.57], [0.07, 7.06, 2.71], [1.54, 7.99, 0.47], [3.27, 3.42, 1.71], [11.57, 3.85, 10.42], [3.2, 8.84, 10.2], [7.41, 5.88, 4.45], [6.79, 7.7, 6.9], [6.17, 10.63, 1.98], [2.85, 10.16, 7.37], [10.72, 11.35, 10.45], [2.91, 6.91, 2.83], [7.27, 6.16, 0.76], [0.02, 8.86, 10.28], [2.85, 3.85, 10.66], [8.67, 4.36, 11.25], [1.8, 10.97, 11.86], [7.76, 1.83, 7.42], [8.37, 10.08, 3.63], [4.0, 6.38, 0.38], [0.98, 4.09, 3.15], [9.12, 8.47, 11.04], [6.92, 2.74, 4.63], [1.97, 0.93, 7.06], [10.77, 11.49, 3.23], [10.63, 4.5, 1.46], [2.1, 7.99, 5.31], [7.39, 10.47, 6.66], [10.97, 6.63, 11.83], [1.71, 6.19, 9.83], [10.61, 6.52, 9.17], [3.83, 2.34, 4.31], [8.93, 0.5, 5.31], [7.11, 1.55, 11.84], [0.81, 10.46, 5.3], [1.18, 1.31, 9.9], [6.33, 3.36, 9.49], [11.71, 4.96, 7.29], [9.02, 1.62, 9.92], [3.89, 7.51, 7.77], [9.47, 3.4, 5.87], [5.12, 2.09, 6.87], [9.2, 4.07, 8.6]]}}, "density": {"method": "The volume that VASP's r²SCAN gave after the learned potential's quench.", "known_error": "Against 31 measured amorphous metals it was 3% high on average, and its root-mean-square error in a change was 9%.", "g_per_cm3": 15.4}, "resistivity": {"method": "Calculated by the Kubo–Greenwood formula, in r²SCAN without spin, by our plane-wave PAW DFT code, at 500 eV on a shifted 3×3×3 mesh. The formula's delta function is broadened to a half-width of 0.1 eV at 1/e of its height. The conductivity is averaged over the axes. The structure is VASP's relaxed one, with no thermal motion, so the temperature enters only by the Fermi function. Spin–orbit coupling, localisation beyond the cell, and a real sample's impurities, voids and surfaces are left out.", "known_error": "It narrowly missed our bar on 93 measured amorphous metals with under 40% of Mn, Fe and Co. It was about 10% low on average, and the root-mean-square error of the logarithm was 26% (32% among films), against 53% for one constant. By a split made afterwards, the 71 that are based on transition metals give 21% against 28%, with 83% of clearly different pairs in the right order, where our bar is 85%. All ten that measure over 300 µΩ cm came out at 0.4 to 0.7 of that. Only one of the 93 held nitrogen, and none was a boride or phosphide of an early transition metal.", "cautions": ["Some of these results are doubtful; see the notes after them."], "at_300_k_microohm_cm": 156.0, "at_other_broadenings_microohm_cm": {"0.05 eV": 162.0, "0.2 eV": 145.0, "0.4 eV": 138.0}, "notes_on_the_results": {"cautions": ["In this cell, the program found no broadening at which the conductivity is level at 300 K.", "Among the checked alloys that were calculated at 100 to 200 µΩ cm, one constant did as well as this method (22%), so a small difference from another such alloy may not be real."]}}, "density_of_states": {"method": "Our sums over the same levels, in r²SCAN without spin, by our plane-wave PAW DFT code, each broadened by exp(−x²/s²) with s = 0.15 eV, and counting both spins.", "known_error": "It wasn't checked against measurements. A measured Sommerfeld coefficient is larger than the bare one, by the electrons' coupling to vibrations and spins.", "at_the_fermi_level_per_ev_and_atom": 0.83}, "run_times": ["r²SCAN ground state and Kubo–Greenwood sums in our DFT code (100 atoms): 401 s on 16 vCPUs (AMD EPYC)."]}